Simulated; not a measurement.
{"formula": "Ca2MgO3", "space_group": "Immm", "property": "relaxed structure and formation energy", "method": {"name": "r²SCAN", "program": "dft", "known_error": "On oxides and halides in our tests, it missed measured formation enthalpies by 0.07 eV per atom and volumes by 1% on average. Its competing phases and elements may have used one too. Put on one zero, their energies agreed within 0.13 meV per atom in nine of ten, but about one magnetic run in fifty ended in another state."}, "notes": ["A learned potential took the relaxation's first steps, and DFT finished it. No distortion of lower symmetry was looked for, except any that an order of spins or orbitals brings, so the crystal may be unstable against one.", "The hull is built from a list of measured and predicted phases of these elements, in the same method. Most of those were relaxed by a learned potential and then loosely by DFT, which in a few left the potential's cell as it was.", "A label such as O1 counts that element's sites, in the structure's order.", "The formation energy is relative to fcc Ca, hcp Mg and O₂ molecules.", "Our list of phases has no other structure of this formula, so none was compared.", "The gap in r²SCAN is typically 20 to 30% too narrow, by our tests."], "values": {"formation_energy_eV_per_atom": -3.042, "energy_above_hull_meV_per_atom": 94, "cohesive_energy_eV_per_atom": 5.44, "band_gap_eV": 4.76, "gap_is_direct": false, "least_direct_gap_eV": 5.04, "density_g_per_cm3": 3.42, "volume_Å3_per_atom": 12.35, "magnetic_order": "none", "dimensions_of_bonding": 3, "is_polar": false, "nearest_neighbours_Å": {"Mg–O": 2.19, "Ca–O": 2.29}, "neighbours": {"Ca": "6 O (2 at 2.29, 2 at 2.34 and 2 at 2.41 Å) [CaO₆ octahedron, angles 84 to 93°]", "Mg": "6 O (4 at 2.19 and 2 at 2.34 Å) [MgO₆ octahedron, angles 85 to 95°]", "O1": "4 Ca at 2.29 Å and 2 Mg at 2.34 Å", "O2": "2 Mg at 2.19 Å and 4 Ca (2 at 2.34 and 2 at 2.41 Å)"}, "shortest_distances_of_other_pairs_Å": {"Ca–Ca": 3.24, "Mg–Mg": 3.24, "Ca–Mg": 3.27}, "lowest_mixture_of_other_formulas": [{"formula": "CaO", "space_group": "Fm-3m", "share_of_atoms": 0.667, "formation_energy_eV_per_atom": -3.219, "structure_is_from": "the Materials Project"}, {"formula": "MgO", "space_group": "Fm-3m", "share_of_atoms": 0.333, "formation_energy_eV_per_atom": -2.973, "structure_is_from": "the Materials Project"}], "energy_above_that_mixture_meV_per_atom": 94}, "structure": {"cell": {"a": 3.237, "b": 4.675, "c": 9.793}, "sites": [["Ca", "4i", 0, 0, 0.3343], ["Mg", "2a", 0, 0, 0], ["O", "2d", 0.5, 0, 0.5], ["O", "4j", 0.5, 0, 0.1514]], "relaxed_in": "r²SCAN", "before_relaxation": {"source": "a calculated one from the Alexandria database", "space_group": "Immm", "cell": {"a": 3.271, "b": 4.723, "c": 9.884}, "sites": [["Ca", "4i", 0, 0, 0.3347], ["Mg", "2a", 0, 0, 0], ["O", "2d", 0.5, 0, 0.5], ["O", "4j", 0.5, 0, 0.1518]]}}, "notes_on_the_results": {"notes": ["Through its 6 O, Ca shares edges with 7 Ca and 5 Mg, and corners with 4 Ca (Ca–O–Ca 173 to 180°) and 2 Mg. Through its 6 O, Mg shares edges with 10 Ca and 2 Mg, and corners with 4 Ca and 2 Mg (Mg–O–Mg 180°).", "No moments survive from a start with parallel spins.", "The band gap is indirect, from Γ to the zone-boundary point k = (0, 0, 1). The least direct gap lies at Γ. Here k is in the reciprocal axes of the conventional cell."]}, "run_times": {"relaxation_and_ground_state": ["The learned potential PET-MAD, first guess at the structure, which DFT may not use (6 atoms): 12 s on 4 vCPUs (AMD EPYC).", "r²SCAN single point, 2 runs (6 atoms): 7 s (128 k-points, spin-polarised) and 8 s (480 k-points) on 4 vCPUs (AMD EPYC).", "r²SCAN relaxation (6 atoms, 128 k-points, 5 steps): 8 s on 4 vCPUs (AMD EPYC).", "r²SCAN single point with band energies, 2 runs (6 atoms, 128 k-points): 6 s (bands at 8 k-points) and 8 s (bands at 136 k-points) on 4 vCPUs (AMD EPYC).", "Together these used 3.3 vCPU-minutes."]}}